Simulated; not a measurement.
{"formula": "AgF", "space_group": "Fm-3m", "property": "shifts of the vibrations at Γ with pressure", "method": {"name": "harmonic modes at Γ, from force constants by perturbation theory in r²SCAN, in cells with 2% less and more volume, with the shape and atoms relaxed", "program": "The DFT code, with our own scripts for the modes and their slopes", "known_error": "In our only test on a metal, Sb, the slope was nearly twice the measured one, while in 14 insulators without moments, half of 62 measured slopes, all under 10 cm⁻¹ per GPa, were met within 0.4."}, "notes": ["A Grüneisen parameter is −d ln ν/d ln V, and a slope is that times the frequency over the bulk modulus, both at zero pressure and 0 K.", "In our tests on 20 non-magnetic metals in r²SCAN, 1.5 times the k-points along each axis changed the highest line's Grüneisen parameter by 3% or less in 18, and by 10 and 14% in the other two.", "In our tests, two codes' Grüneisen parameters differed by up to 0.15 for lines above 170 cm⁻¹, and mostly by up to 0.4 for those from 90 to 150, and none under 90 was compared.", "The k-points can move a metal's low modes far: in our tests a denser mesh raised one by half in one metal, and made a large imaginary one real in another.", "Wavevectors q are in the reciprocal axes of the conventional cell.", "The remaining notes are on the crystal's structure and ground state.", "A real form can lie above another if it is made at high pressure or temperature. DFT can also misrank two forms, as r²SCAN puts rutile above anatase, and hcp Co above bcc.", "r²SCAN puts Cu's and Ag's filled d levels too high, so such a compound's gap is typically 1 to 2 eV too narrow, and can close."], "caution": "Some of these results are doubtful; see the notes after them.", "values": {"highest_mode_slope_cm-1_per_GPa": 7.9, "highest_mode_gruneisen_parameter": 3.06, "least_gruneisen_parameter_of_modes_from_50_cm-1": 3.06, "modes": [{"frequency_cm-1": 192, "symmetry": "T1u", "allowed_in": "infrared", "gruneisen_parameter": 3.06, "slope_cm-1_per_GPa": 7.9, "kinetic_energy_and_motion": "F 85%"}], "bulk_modulus_GPa": 75}, "measured": ["Measured: bulk modulus 61 GPa (6-coordinated)."], "structure": {"cell": {"a": 4.921}, "sites": [["Ag", "4a", 0, 0, 0], ["F", "4b", 0.5, 0.5, 0.5]], "relaxed_in": "r²SCAN", "starting_structure": "a measured one from the Crystallography Open Database"}, "ground_state": {"method": "r²SCAN", "program": "dft", "energy_above_hull_meV_per_atom": 20, "magnetic_order": "none"}, "notes_on_the_results": {"notes": ["If it's really a metal, free electrons largely hide the infrared lines.", "Its harmonic spectrum, by frozen waves, has a mode of 20i cm⁻¹ at q = (1/2, 1/2, 0), so the crystal may distort at 0 K, and all of this is for the undistorted structure.", "The remaining notes are on the crystal's structure and ground state.", "The crystal lies 20 meV per atom above another structure of this formula, one from our own calculations in space group P6_3/mmc."]}, "run_times": {"this_property": ["r²SCAN relaxation in a fixed cell, 3 runs (2 atoms, 19×19×19 k-mesh, 1 step): 7 to 11 s each on 4 vCPUs (Intel Xeon), summing to 26 s.", "r²SCAN DFPT Γ-point phonons with their ground state, 3 runs (2 atoms, 19×19×19 k-mesh): 40 to 48 s each on 16 vCPUs (Intel Xeon), summing to 2.3 min.", "Together these used 38 vCPU-minutes."]}}